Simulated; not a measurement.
{"molecule": "PH2(OiPr)", "what": "The cross section and rate for the ionisation of isopropoxyphosphine by electrons, with its polarisability, in the gas", "formula": "C3H9OP", "ligands": {"OiPr": "isopropoxo"}, "about": "Each species is calculated as one molecule in vacuum, in its lowest form found. Molecules are chosen to fill series, and some have never been made.", "series": ["The ions of MH2(OiPr), in the gas", "The ions of P(OiPr)X2, in the gas", "The ions of PH2X, in the gas", "The ions of PH₃₋ₙ(OiPr)ₙ, in the gas"], "method": {"structure": "The lowest form found of the neutral, a singlet, from starts that the learned potential OrbMol-v2 proposed. It was relaxed in ωB97X-D3(BJ), in PySCF.", "cross_section": "The binary-encounter-Bethe (BEB) model of Kim and Rudd (Phys. Rev. A 50, 3954), a formula with no fitted constant, on the binding and kinetic energies of Hartree–Fock orbitals from PySCF 2.15.1. Those are in def2-TZVP. The level with the largest share (95%) of the orbital that ωB97X-D3(BJ)'s ion lacks is moved to ωB97M-V's vertical ionisation energy, as is any that lies above that, and the others keep Hartree–Fock's energies, which are often too deep. The rates depend strongly on those levels, so they're rougher than the peak. It's the total over all the ions that a collision gives, but leaves out excitation followed by autoionisation. Orbitals of like energies are listed together. Atoms beyond Ne have that basis uncontracted, and SBKJC core potentials, after Huo and Kim (Chem. Phys. Lett. 319, 576). Ionisation from those cores is left out.", "on_G₀W₀'s_levels": "The same sum, on ωB97X-D3(BJ)'s orbitals in that basis, with their binding energies from PySCF's G₀W₀ (density-fitted, by analytic continuation), and with no level moved. Each estimates a band of the photoelectron spectrum, without spin–orbit coupling, though beyond about 20 eV a real band often breaks up into satellites. Levels that DFT puts deeper than 40 eV only keep DFT's energies, and are marked so. A level's make-up is Löwdin's, in the free atoms' orbitals.", "dipole_and_polarisability": "ωB97M-V without its VV10 term, in PySCF, with all electrons in x2c-TZVPPall and diffuse functions. The polarisability is the electronic part alone, from the dipole in small static fields."}, "checks_against_measurements": ["On 13 measured peak cross sections of main-group molecules (etchants, CO2 and halides of Si, Ga, Ge and Sn), BEB on Hartree–Fock's levels is off by a mean of 1.54 Å² (20.6%), and it misses the limits that were set beforehand (20% in values, 50% in their differences, and 85% of those with the right sign). Its mean signed error is -9.8%, and its largest is 3.71 Å². Its differences between related molecules are 38% off, and 10 of the 11 that are clearly not zero have the right sign. On those 13, BEB on G₀W₀'s levels is off by 22.7%, and misses the limits too. On 7 more (alcohols, oxides of nitrogen and C2H2), which are too few to judge, the two are off by 12.5% and 20.6%, or 16.1% and 19.5% with a rough value for SiMe4.", "The rates, and the cross sections away from the peak, aren't checked.", "On 240 measured photoelectron bands up to 20 eV, of 50 small closed-shell molecules with no metal (matched in order), G₀W₀ is off by a mean of 0.24 eV (1.6%) and at most 1.0 eV, which passes the limit of 3% that was set beforehand. On 58 measured first bands of closed shells, many with heavy atoms, G₀W₀ is off by a mean of 0.15 eV (1.3%) and at most 0.5 eV, which passes the limit of 3% that was set beforehand. Radicals' aren't checked.", "On 16 measured polarisabilities (of hydrides, halides, three metallocenes and OsO4), ωB97M-V is off by a mean of 0.31 Å³ (3.6%), which passes the limit of 6% that was set beforehand, as do its trends. It had no case like this one, so this counts as unchecked."], "vertical_ionisation_energy_eV": {"ωB97M-V": 9.74, "PBE0-D3(BJ)": 9.56, "r²SCAN-D4": 9.45, "B2GP-PLYP-D3(BJ)": 9.63, "CCSD(T)": 9.77}, "Hartree–Fock_orbitals_[binding_eV,kinetic_eV,electrons]": [[10.0, 20.0, 2, "moved to the ionisation energy"], [12.0, 46.5, 2], [12.8, 39.6, 2], [13.7, 29.2, 2], [14.3, 32.8, 2], [14.8, 30.2, 4], [15.2, 35.8, 2], [17.0, 34.3, 4], [18.1, 31.4, 2], [21.6, 32.5, 2], [23.1, 28.8, 2], [25.6, 35.1, 2], [28.7, 38.5, 2], [37.3, 66.6, 2], [306.0, 435.9, 6], [559.6, 794.4, 2]], "BEB_cross_section_Å²": {"10 eV": 0.0467, "12 eV": 0.422, "15 eV": 1.41, "20 eV": 4.18, "30 eV": 8.49, "50 eV": 12.2, "70 eV": 13.0, "100 eV": 12.7, "200 eV": 10.2, "500 eV": 5.97, "1000 eV": 3.62}, "its_peak": {"eV": 76, "Å²": 13.1}, "BEB_rate_coefficient_for_Maxwellian_electrons_m³_per_s": {"kT = 2 eV": {"value": 2.5e-16, "with_the_methods'_highest_and_lowest_ionisation_energies": [2.5e-16, 2.9e-16]}, "kT = 3 eV": {"value": 2.2e-15, "with_the_methods'_highest_and_lowest_ionisation_energies": [2.1e-15, 2.3e-15]}, "kT = 5 eV": {"value": 1.5e-14, "with_the_methods'_highest_and_lowest_ionisation_energies": [1.5e-14, 1.6e-14]}, "kT = 10 eV": {"value": 8.4e-14, "with_the_methods'_highest_and_lowest_ionisation_energies": [8.4e-14, 8.6e-14]}}, "on_G₀W₀'s_levels": {"G₀W₀_levels_[binding_eV,kinetic_eV,electrons,make-up]": [[9.9, 21.9, 2, "63% P 3p"], [10.8, 51.3, 2, "57% O 2p, 21% H 1s"], [11.8, 43.9, 2, "33% C 2p, 32% O 2p"], [12.9, 31.0, 2, "51% C 2p, 34% H 1s"], [13.4, 34.0, 2, "36% C 2p, 33% H 1s"], [14.1, 29.1, 2, "55% C 2p, 36% H 1s"], [14.1, 31.9, 4, "39% C 2p, 31% H 1s"], [15.5, 32.9, 2, "43% C 2p, 24% O 2p"], [15.9, 31.9, 2, "59% C 2p"], [16.8, 31.8, 2, "35% C 2p, 23% H 1s"], [19.5, 34.4, 2, "30% H 1s, 24% C 2p"], [20.8, 28.3, 2, "34% P 3s, 24% H 1s"], [22.8, 35.9, 2, "47% C 2s, 32% H 1s"], [25.1, 39.3, 2, "53% C 2s, 20% H 1s"], [31.6, 66.0, 2, "63% O 2s"], [280.1, 435.5, 6, "99% C 1s", "DFT's"], [523.2, 793.8, 2, "100% O 1s", "DFT's"]], "BEB_cross_section_Å²": {"10 eV": 0.0219, "12 eV": 0.477, "15 eV": 1.83, "20 eV": 5.04, "30 eV": 9.85, "50 eV": 13.7, "70 eV": 14.5, "100 eV": 14.1, "200 eV": 11.2, "500 eV": 6.52, "1000 eV": 3.94}, "its_peak": {"eV": 74, "Å²": 14.6}, "BEB_rate_coefficient_for_Maxwellian_electrons_m³_per_s": {"kT = 2 eV": 3e-16, "kT = 3 eV": 2.6e-15, "kT = 5 eV": 1.8e-14, "kT = 10 eV": 9.8e-14}, "agreement": "Its first level, at 9.87 eV, is 1% above ωB97M-V's vertical ionisation energy. Its peak is 11% above that on Hartree–Fock's levels, and its rate at kT = 3 eV is 20% above theirs."}, "in_ωB97M-V": {"dipole_moment_D": 1.95, "mean_polarisability_Å³": 10.4}, "atoms_in_ωB97X-D3(BJ)_Å": "P 0.000 0.000 0.000; H 1.230 0.723 -0.108; H 0.688 -1.253 0.018; C -0.120 0.617 -3.829; C 0.353 -0.220 -2.650; C 0.340 -1.714 -2.945; O -0.523 0.069 -1.544; H 0.528 0.451 -4.704; H -1.151 0.342 -4.100; H -0.101 1.687 -3.575; H 1.375 0.091 -2.364; H -0.675 -2.035 -3.229; H 0.657 -2.296 -2.067; H 1.027 -1.948 -3.774", "run_times": ["ωB97X-D3(BJ) relaxations of a neutral species, with its vibrations, and its single points in four functionals and with spin–orbit coupling, and its ions at that structure, its Hartree–Fock orbitals and its dipole in small fields, in PySCF (14 atoms): 544 s on 4 vCPUs (Intel Xeon).", "ωB97X-D3(BJ) single points of a neutral and its cation, with the neutral's Hartree–Fock orbitals and G0W0 levels, in PySCF (14 atoms): 75 s on 4 vCPUs (AMD EPYC)."]}